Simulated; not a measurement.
{"series": "A free film of antipolar orthorhombic (Pbca) ZrO2 with (100) faces, 6 layers of cations thick, at its crystal's own lattice, with n × (HCl taken up) on each face of the cell", "what_changes": "the number n", "about": "These values are gathered from the members' own records, and the series may have further members that aren't given here. A pair of members is compared in the methods that have both. The methods disagree on it if two put it in opposite orders, each by more than any stated margin, and it's otherwise too close to tell if one is within that margin. Signs are counted likewise. A percentage is null where the mean size is within the margin. Agreement between methods doesn't show that they're right.", "quantities": [{"quantity": "the mean surface energy of its two faces, against free HCl at 0 K, in J/m²", "methods_and_checks": ["Single points, in VASP unless another code is named, on r²SCAN+rVV10 structures that the learned potential PET-MAD searched, at 0 K with static nuclei. One-shot HSE06 is HSE06's energy and levels on r²SCAN+rVV10's orbitals, without self-consistency. It hasn't been checked against measurements. A search with twice the effort, from another seed, found a lower form, by over 0.02 J/m², in 3 of 34 films with an ending or moved ions that keep their phase. The largest gain was 0.09 J/m², or 8% of their mean surface energy. The records give the forms so found, but a film with no such start may have missed as much."], "members": [{"member": "n = 1", "note": "The bare film that its change counts from is only metastable, 0.33 J/m² over one that has left the phase, in r²SCAN+rVV10.", "r²SCAN+rVV10": 0.812, "r²SCAN": 0.693, "PBEsol": 0.594, "LDA": 0.575, "one-shot HSE06": 0.652, "HSE06": 0.646}, {"member": "n = 2", "note": "The bare film that its change counts from is only metastable, 0.33 J/m² over one that has left the phase, in r²SCAN+rVV10.", "r²SCAN+rVV10": -0.285, "r²SCAN": -0.261, "PBEsol": -0.286, "LDA": -0.548, "one-shot HSE06": -0.172, "HSE06": -0.177}], "agreement": {"margin": 0.02, "all methods": {"on_each_member's_sign": {"agree": 2, "disagree": 0}, "on_each_pair's_order": {"agree": 1, "disagree": 0}}, "r²SCAN against r²SCAN+rVV10": {"on_each_member's_sign": {"agree": 2, "disagree": 0}, "on_each_pair's_order": {"agree": 1, "disagree": 0}, "mean_difference": -0.0475, "mean_absolute_difference_as_percent_of_the_mean_size": 13.0, "mean_absolute_difference_in_changes_between_members_as_percent_of_their_mean_size": 13.0}, "PBEsol against r²SCAN+rVV10": {"on_each_member's_sign": {"agree": 2, "disagree": 0}, "on_each_pair's_order": {"agree": 1, "disagree": 0}, "mean_difference": -0.11, "mean_absolute_difference_as_percent_of_the_mean_size": 20.0, "mean_absolute_difference_in_changes_between_members_as_percent_of_their_mean_size": 19.8}, "LDA against r²SCAN+rVV10": {"on_each_member's_sign": {"agree": 2, "disagree": 0}, "on_each_pair's_order": {"agree": 1, "disagree": 0}, "mean_difference": -0.25, "mean_absolute_difference_as_percent_of_the_mean_size": 45.6, "mean_absolute_difference_in_changes_between_members_as_percent_of_their_mean_size": 2.4}, "one-shot HSE06 against r²SCAN+rVV10": {"on_each_member's_sign": {"agree": 2, "disagree": 0}, "on_each_pair's_order": {"agree": 1, "disagree": 0}, "mean_difference": -0.0235, "mean_absolute_difference_as_percent_of_the_mean_size": 24.9, "mean_absolute_difference_in_changes_between_members_as_percent_of_their_mean_size": 24.9}, "HSE06 against r²SCAN+rVV10": {"on_each_member's_sign": {"agree": 2, "disagree": 0}, "on_each_pair's_order": {"agree": 1, "disagree": 0}, "mean_difference": -0.029, "mean_absolute_difference_as_percent_of_the_mean_size": 25.0, "mean_absolute_difference_in_changes_between_members_as_percent_of_their_mean_size": 25.0}}}, {"quantity": "the film's energy over the compound's usual crystal, against free HCl at 0 K, in meV per cation", "methods_and_checks": ["Single points, in VASP unless another code is named, on r²SCAN+rVV10 structures that the learned potential PET-MAD searched, at 0 K with static nuclei. One-shot HSE06 is HSE06's energy and levels on r²SCAN+rVV10's orbitals, without self-consistency. It hasn't been checked against measurements. A search with twice the effort, from another seed, found a lower form, by over 0.02 J/m², in 3 of 34 films with an ending or moved ions that keep their phase. The largest gain was 0.09 J/m², or 8% of their mean surface energy. The records give the forms so found, but a film with no such start may have missed as much."], "members": [{"member": "n = 1", "note": "The bare film that its change counts from is only metastable, 0.33 J/m² over one that has left the phase, in r²SCAN+rVV10.", "r²SCAN+rVV10": 247.0, "r²SCAN": 232.6, "PBEsol": 206.4, "LDA": 186.6, "one-shot HSE06": 235.9, "HSE06": 235.1}, {"member": "n = 2", "note": "The bare film that its change counts from is only metastable, 0.33 J/m² over one that has left the phase, in r²SCAN+rVV10.", "r²SCAN+rVV10": -58.4, "r²SCAN": -32.8, "PBEsol": -38.7, "LDA": -126.2, "one-shot HSE06": 6.6, "HSE06": 5.9}], "agreement": {"margin": 3.0, "all methods": {"on_each_member's_sign": {"agree": 1, "disagree": 1}, "on_each_pair's_order": {"agree": 1, "disagree": 0}}, "r²SCAN against r²SCAN+rVV10": {"on_each_member's_sign": {"agree": 2, "disagree": 0}, "on_each_pair's_order": {"agree": 1, "disagree": 0}, "mean_difference": 5.6, "mean_absolute_difference_as_percent_of_the_mean_size": 13.1, "mean_absolute_difference_in_changes_between_members_as_percent_of_their_mean_size": 13.1}, "PBEsol against r²SCAN+rVV10": {"on_each_member's_sign": {"agree": 2, "disagree": 0}, "on_each_pair's_order": {"agree": 1, "disagree": 0}, "mean_difference": -10.4, "mean_absolute_difference_as_percent_of_the_mean_size": 19.7, "mean_absolute_difference_in_changes_between_members_as_percent_of_their_mean_size": 19.7}, "LDA against r²SCAN+rVV10": {"on_each_member's_sign": {"agree": 2, "disagree": 0}, "on_each_pair's_order": {"agree": 1, "disagree": 0}, "mean_difference": -64.1, "mean_absolute_difference_as_percent_of_the_mean_size": 42.0, "mean_absolute_difference_in_changes_between_members_as_percent_of_their_mean_size": 2.4}, "one-shot HSE06 against r²SCAN+rVV10": {"on_each_member's_sign": {"agree": 1, "disagree": 1}, "on_each_pair's_order": {"agree": 1, "disagree": 0}, "mean_difference": 27.0, "mean_absolute_difference_as_percent_of_the_mean_size": 24.9, "mean_absolute_difference_in_changes_between_members_as_percent_of_their_mean_size": 24.9}, "HSE06 against r²SCAN+rVV10": {"on_each_member's_sign": {"agree": 1, "disagree": 1}, "on_each_pair's_order": {"agree": 1, "disagree": 0}, "mean_difference": 26.2, "mean_absolute_difference_as_percent_of_the_mean_size": 25.0, "mean_absolute_difference_in_changes_between_members_as_percent_of_their_mean_size": 25.0}}}, {"quantity": "the film's gap, in eV", "methods_and_checks": ["Single points, in VASP unless another code is named, on r²SCAN+rVV10 structures that the learned potential PET-MAD searched, at 0 K with static nuclei. One-shot HSE06 is HSE06's energy and levels on r²SCAN+rVV10's orbitals, without self-consistency. The crystals' ionisation energies in HSE06, one-shot or self-consistent, against 9 from photoemission on oxides and GaN: 7% off on average (our mark is 10%), and 3 are too large in size; the changes between them are 71% off (mark 50%), and 24 of 27 go the right way. This missed our marks. A search with twice the effort, from another seed, found a lower form, by over 0.02 J/m², in 3 of 34 films with an ending or moved ions that keep their phase. The largest gain was 0.09 J/m², or 8% of their mean surface energy. The records give the forms so found, but a film with no such start may have missed as much. With hydrogen on the faces, the levels depend on which of several nearly tied arrangements is lowest. In 33 of our first 94 watered films with several forms, those within 0.1 eV of each other differed by over 0.5 eV in the vacuum's step, and by up to 1.9 eV, or 30% of an ionisation energy. One-shot gaps are wider than self-consistent ones by 10% in TiO2, 32% in CeO2, and within 5% of them in our other compounds that had both."], "members": [{"member": "n = 1", "note": "The bare film that its change counts from is only metastable, 0.33 J/m² over one that has left the phase, in r²SCAN+rVV10.", "r²SCAN+rVV10": 3.78, "one-shot HSE06": 4.93, "HSE06": 4.8}, {"member": "n = 2", "note": "The bare film that its change counts from is only metastable, 0.33 J/m² over one that has left the phase, in r²SCAN+rVV10.", "r²SCAN+rVV10": 3.67, "one-shot HSE06": 4.76, "HSE06": 4.6}], "agreement": {"margin": 0.05, "all methods": {"on_each_member's_sign": {"agree": 2, "disagree": 0}, "on_each_pair's_order": {"agree": 1, "disagree": 0}}, "one-shot HSE06 against r²SCAN+rVV10": {"on_each_member's_sign": {"agree": 2, "disagree": 0}, "on_each_pair's_order": {"agree": 1, "disagree": 0}, "mean_difference": 1.12, "mean_absolute_difference_as_percent_of_the_mean_size": 30.1, "mean_absolute_difference_in_changes_between_members_as_percent_of_their_mean_size": 54.5}, "HSE06 against r²SCAN+rVV10": {"on_each_member's_sign": {"agree": 2, "disagree": 0}, "on_each_pair's_order": {"agree": 1, "disagree": 0}, "mean_difference": 0.975, "mean_absolute_difference_as_percent_of_the_mean_size": 26.2, "mean_absolute_difference_in_changes_between_members_as_percent_of_their_mean_size": 81.8}}}, {"quantity": "the crystal's ionisation energy through the film's faces, as their mean, in eV", "methods_and_checks": ["Single points, in VASP unless another code is named, on r²SCAN+rVV10 structures that the learned potential PET-MAD searched, at 0 K with static nuclei. One-shot HSE06 is HSE06's energy and levels on r²SCAN+rVV10's orbitals, without self-consistency. The crystals' ionisation energies in HSE06, one-shot or self-consistent, against 9 from photoemission on oxides and GaN: 7% off on average (our mark is 10%), and 3 are too large in size; the changes between them are 71% off (mark 50%), and 24 of 27 go the right way. This missed our marks. A search with twice the effort, from another seed, found a lower form, by over 0.02 J/m², in 3 of 34 films with an ending or moved ions that keep their phase. The largest gain was 0.09 J/m², or 8% of their mean surface energy. The records give the forms so found, but a film with no such start may have missed as much. With hydrogen on the faces, the levels depend on which of several nearly tied arrangements is lowest. In 33 of our first 94 watered films with several forms, those within 0.1 eV of each other differed by over 0.5 eV in the vacuum's step, and by up to 1.9 eV, or 30% of an ionisation energy. One-shot gaps are wider than self-consistent ones by 10% in TiO2, 32% in CeO2, and within 5% of them in our other compounds that had both."], "members": [{"member": "n = 1", "note": "The bare film that its change counts from is only metastable, 0.33 J/m² over one that has left the phase, in r²SCAN+rVV10.", "r²SCAN+rVV10": 8.4, "one-shot HSE06": 9.15, "HSE06": 9.17}, {"member": "n = 2", "note": "The bare film that its change counts from is only metastable, 0.33 J/m² over one that has left the phase, in r²SCAN+rVV10.", "r²SCAN+rVV10": 8.86, "one-shot HSE06": 9.61, "HSE06": 9.65}], "agreement": {"margin": 0.05, "all methods": {"on_each_member's_sign": {"agree": 2, "disagree": 0}, "on_each_pair's_order": {"agree": 1, "disagree": 0}}, "one-shot HSE06 against r²SCAN+rVV10": {"on_each_member's_sign": {"agree": 2, "disagree": 0}, "on_each_pair's_order": {"agree": 1, "disagree": 0}, "mean_difference": 0.75, "mean_absolute_difference_as_percent_of_the_mean_size": 8.7, "mean_absolute_difference_in_changes_between_members_as_percent_of_their_mean_size": 0.0}, "HSE06 against r²SCAN+rVV10": {"on_each_member's_sign": {"agree": 2, "disagree": 0}, "on_each_pair's_order": {"agree": 1, "disagree": 0}, "mean_difference": 0.78, "mean_absolute_difference_as_percent_of_the_mean_size": 9.0, "mean_absolute_difference_in_changes_between_members_as_percent_of_their_mean_size": 4.3}}}, {"quantity": "the energy of the change from the bare film, against free HCl at 0 K, in eV for each (HCl taken up)", "methods_and_checks": ["Single points, in VASP unless another code is named, on r²SCAN+rVV10 structures that the learned potential PET-MAD searched, at 0 K with static nuclei. One-shot HSE06 is HSE06's energy and levels on r²SCAN+rVV10's orbitals, without self-consistency. It hasn't been checked against measurements. A search with twice the effort, from another seed, found a lower form, by over 0.02 J/m², in 3 of 34 films with an ending or moved ions that keep their phase. The largest gain was 0.09 J/m², or 8% of their mean surface energy. The records give the forms so found, but a film with no such start may have missed as much."], "members": [{"member": "n = 1", "note": "The bare film that its change counts from is only metastable, 0.33 J/m² over one that has left the phase, in r²SCAN+rVV10.", "r²SCAN+rVV10": -2.182, "r²SCAN": -1.98, "PBEsol": -1.89, "LDA": -2.295, "one-shot HSE06": -1.843, "HSE06": -1.846}, {"member": "n = 2", "note": "The bare film that its change counts from is only metastable, 0.33 J/m² over one that has left the phase, in r²SCAN+rVV10.", "r²SCAN+rVV10": -2.007, "r²SCAN": -1.786, "PBEsol": -1.68, "LDA": -2.086, "one-shot HSE06": -1.609, "HSE06": -1.611}], "agreement": {"margin": 0.03, "all methods": {"on_each_member's_sign": {"agree": 2, "disagree": 0}, "on_each_pair's_order": {"agree": 1, "disagree": 0}}, "r²SCAN against r²SCAN+rVV10": {"on_each_member's_sign": {"agree": 2, "disagree": 0}, "on_each_pair's_order": {"agree": 1, "disagree": 0}, "mean_difference": 0.212, "mean_absolute_difference_as_percent_of_the_mean_size": 10.1, "mean_absolute_difference_in_changes_between_members_as_percent_of_their_mean_size": 10.9}, "PBEsol against r²SCAN+rVV10": {"on_each_member's_sign": {"agree": 2, "disagree": 0}, "on_each_pair's_order": {"agree": 1, "disagree": 0}, "mean_difference": 0.31, "mean_absolute_difference_as_percent_of_the_mean_size": 14.8, "mean_absolute_difference_in_changes_between_members_as_percent_of_their_mean_size": 20.0}, "LDA against r²SCAN+rVV10": {"on_each_member's_sign": {"agree": 2, "disagree": 0}, "on_each_pair's_order": {"agree": 1, "disagree": 0}, "mean_difference": -0.096, "mean_absolute_difference_as_percent_of_the_mean_size": 4.6, "mean_absolute_difference_in_changes_between_members_as_percent_of_their_mean_size": 19.4}, "one-shot HSE06 against r²SCAN+rVV10": {"on_each_member's_sign": {"agree": 2, "disagree": 0}, "on_each_pair's_order": {"agree": 1, "disagree": 0}, "mean_difference": 0.369, "mean_absolute_difference_as_percent_of_the_mean_size": 17.6, "mean_absolute_difference_in_changes_between_members_as_percent_of_their_mean_size": 33.7}, "HSE06 against r²SCAN+rVV10": {"on_each_member's_sign": {"agree": 2, "disagree": 0}, "on_each_pair's_order": {"agree": 1, "disagree": 0}, "mean_difference": 0.366, "mean_absolute_difference_as_percent_of_the_mean_size": 17.5, "mean_absolute_difference_in_changes_between_members_as_percent_of_their_mean_size": 34.3}}}, {"quantity": "the mean surface stress, in N/m", "methods_and_checks": ["Single points, in VASP unless another code is named, on r²SCAN+rVV10 structures that the learned potential PET-MAD searched, at 0 K with static nuclei. One-shot HSE06 is HSE06's energy and levels on r²SCAN+rVV10's orbitals, without self-consistency. It hasn't been checked against measurements. A search with twice the effort, from another seed, found a lower form, by over 0.02 J/m², in 3 of 34 films with an ending or moved ions that keep their phase. The largest gain was 0.09 J/m², or 8% of their mean surface energy. The records give the forms so found, but a film with no such start may have missed as much."], "members": [{"member": "n = 1", "note": "The bare film that its change counts from is only metastable, 0.33 J/m² over one that has left the phase, in r²SCAN+rVV10.", "r²SCAN+rVV10": -1.27}, {"member": "n = 2", "note": "The bare film that its change counts from is only metastable, 0.33 J/m² over one that has left the phase, in r²SCAN+rVV10.", "r²SCAN+rVV10": -1.98}]}]}